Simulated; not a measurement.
{"series": "Ions by the loss of OH from Si(OH)X3, in the gas", "what_changes": "the ligand X", "about": "These values are gathered from the members' own records, and the series may have further members that aren't given here. A pair of members is compared in the methods that have both. The methods disagree on it if two put it in opposite orders, each by more than any stated margin, and it's otherwise too close to tell if one is within that margin. Signs are counted likewise. A percentage is null where the mean size is within the margin. Agreement between methods doesn't show that they're right.", "quantities": [{"quantity": "the threshold at 0 K of dissociative attachment, with the electron on what is lost, in eV", "methods_and_checks": ["A threshold is the least energy that an electron has to bring for the parts at rest, with no barrier or resonance calculated, and a negative one means that the step gives out energy. Single points in PySCF, in a triple-zeta basis with diffuse functions (quadruple zeta for CCSD(T)), on ωB97X-D3(BJ) structures, with a shared spin–orbit shift and, unless the value is vertical, zero-point energy. A member may never have been made. Each ion has the lowest form that any start reached. Other isomers weren't searched for, and may lie lower. Thresholds of attachment aren't checked against measurements."], "members": [{"member": "e⁻ + SiH3(OH) → SiH3 + OH⁻ (X = H)", "ωB97M-V": 3.55, "PBE0-D3(BJ)": 3.43, "r²SCAN-D4": 3.37, "B2GP-PLYP-D3(BJ)": 3.46, "CCSD(T)": 3.46}, {"member": "e⁻ + SiMe3(OH) → SiMe3 + OH⁻ (X = Me)", "ωB97M-V": 3.95, "PBE0-D3(BJ)": 3.77, "r²SCAN-D4": 3.74, "B2GP-PLYP-D3(BJ)": 3.81, "CCSD(T)": 3.84}, {"member": "e⁻ + SiF3(OH) → SiF3 + OH⁻ (X = F)", "ωB97M-V": 4.26, "PBE0-D3(BJ)": 4.12, "r²SCAN-D4": 4.09, "B2GP-PLYP-D3(BJ)": 4.15, "CCSD(T)": 4.22}, {"member": "e⁻ + SiCl3(OH) → SiCl3 + OH⁻ (X = Cl)", "ωB97M-V": 3.85, "PBE0-D3(BJ)": 3.7, "r²SCAN-D4": 3.66, "B2GP-PLYP-D3(BJ)": 3.73, "CCSD(T)": 3.8}, {"member": "e⁻ + Si(NMe2)3(OH) → Si(NMe2)3 + OH⁻ (X = NMe2, dimethylamido)", "ωB97M-V": 4.09, "PBE0-D3(BJ)": 3.89, "r²SCAN-D4": 3.83, "B2GP-PLYP-D3(BJ)": 3.94}, {"member": "e⁻ + Si(OH)(OMe)3 → Si(OMe)3 + OH⁻ (X = OMe, methoxo)", "ωB97M-V": 4.24, "PBE0-D3(BJ)": 4.06, "r²SCAN-D4": 4.01, "B2GP-PLYP-D3(BJ)": 4.1, "CCSD(T)": 4.16}, {"member": "e⁻ + Si(OH)(OEt)3 → Si(OEt)3 + OH⁻ (X = OEt, ethoxo)", "ωB97M-V": 4.24, "PBE0-D3(BJ)": 4.06, "r²SCAN-D4": 4.0, "B2GP-PLYP-D3(BJ)": 4.09}, {"member": "e⁻ + Si(OH)(OtBu)3 → Si(OtBu)3 + OH⁻ (X = OtBu, tert-butoxo)", "ωB97M-V": 4.29, "PBE0-D3(BJ)": 4.07, "r²SCAN-D4": 4.02, "B2GP-PLYP-D3(BJ)": 4.11}], "agreement": {"margin": 0.05, "all methods": {"on_each_member's_sign": {"agree": 8, "disagree": 0}, "on_each_pair's_order": {"agree": 21, "disagree": 0, "too_close_to_tell": 7}}, "PBE0-D3(BJ) against ωB97M-V": {"on_each_member's_sign": {"agree": 8, "disagree": 0}, "on_each_pair's_order": {"agree": 22, "disagree": 0, "too_close_to_tell": 6}, "mean_difference": -0.171, "mean_absolute_difference_as_percent_of_the_mean_size": 4.2, "mean_absolute_difference_in_changes_between_members_as_percent_of_their_mean_size": 13.2}, "r²SCAN-D4 against ωB97M-V": {"on_each_member's_sign": {"agree": 8, "disagree": 0}, "on_each_pair's_order": {"agree": 22, "disagree": 0, "too_close_to_tell": 6}, "mean_difference": -0.219, "mean_absolute_difference_as_percent_of_the_mean_size": 5.4, "mean_absolute_difference_in_changes_between_members_as_percent_of_their_mean_size": 15.4}, "B2GP-PLYP-D3(BJ) against ωB97M-V": {"on_each_member's_sign": {"agree": 8, "disagree": 0}, "on_each_pair's_order": {"agree": 22, "disagree": 0, "too_close_to_tell": 6}, "mean_difference": -0.135, "mean_absolute_difference_as_percent_of_the_mean_size": 3.3, "mean_absolute_difference_in_changes_between_members_as_percent_of_their_mean_size": 11.2}, "CCSD(T) against ωB97M-V": {"on_each_member's_sign": {"agree": 5, "disagree": 0}, "on_each_pair's_order": {"agree": 8, "disagree": 0, "too_close_to_tell": 2}, "mean_difference": -0.074, "mean_absolute_difference_as_percent_of_the_mean_size": 1.9, "mean_absolute_difference_in_changes_between_members_as_percent_of_their_mean_size": 9.9}}}, {"quantity": "the threshold at 0 K of dissociative ionisation, in eV", "methods_and_checks": ["A threshold is the least energy that an electron has to bring for the parts at rest, with no barrier or resonance calculated, and a negative one means that the step gives out energy. Single points in PySCF, in a triple-zeta basis with diffuse functions (quadruple zeta for CCSD(T)), on ωB97X-D3(BJ) structures, with a shared spin–orbit shift and, unless the value is vertical, zero-point energy. A member may never have been made. Each ion has the lowest form that any start reached. Other isomers weren't searched for, and may lie lower. The check that follows covers only the members that are marked as within it. On 16 measured thresholds of dissociative ionisation (of halomethanes, three hydrides and three carbonyls), ωB97M-V is off by a mean of 0.25 eV (2.1%), which passes the limit of 3% that was set beforehand, as do its trends."], "members": [{"member": "e⁻ + SiH3(OH) → SiH3⁺ + OH + 2 e⁻ (X = H)", "ωB97M-V": 13.23, "PBE0-D3(BJ)": 13.23, "r²SCAN-D4": 13.32, "B2GP-PLYP-D3(BJ)": 13.22, "CCSD(T)": 13.34}, {"member": "e⁻ + SiMe3(OH) → SiMe3⁺ + OH + 2 e⁻ (X = Me)", "ωB97M-V": 11.7, "PBE0-D3(BJ)": 11.58, "r²SCAN-D4": 11.65, "B2GP-PLYP-D3(BJ)": 11.71, "CCSD(T)": 11.88}, {"member": "e⁻ + SiF3(OH) → SiF3⁺ + OH + 2 e⁻ (X = F)", "ωB97M-V": 14.97, "PBE0-D3(BJ)": 14.94, "r²SCAN-D4": 14.94, "B2GP-PLYP-D3(BJ)": 14.99, "CCSD(T)": 15.08}, {"member": "e⁻ + SiCl3(OH) → SiCl3⁺ + OH + 2 e⁻ (X = Cl)", "ωB97M-V": 13.31, "PBE0-D3(BJ)": 13.23, "r²SCAN-D4": 13.25, "B2GP-PLYP-D3(BJ)": 13.3, "CCSD(T)": 13.41}, {"member": "e⁻ + Si(NMe2)3(OH) → Si(NMe2)3⁺ + OH + 2 e⁻ (X = NMe2, dimethylamido)", "ωB97M-V": 10.57, "PBE0-D3(BJ)": 10.46, "r²SCAN-D4": 10.46, "B2GP-PLYP-D3(BJ)": 10.48}, {"member": "e⁻ + Si(OH)(OMe)3 → Si(OMe)3⁺ + OH + 2 e⁻ (X = OMe, methoxo)", "ωB97M-V": 11.89, "PBE0-D3(BJ)": 11.81, "r²SCAN-D4": 11.84, "B2GP-PLYP-D3(BJ)": 11.82, "CCSD(T)": 11.97}, {"member": "e⁻ + Si(OH)(OEt)3 → Si(OEt)3⁺ + OH + 2 e⁻ (X = OEt, ethoxo)", "ωB97M-V": 11.63, "PBE0-D3(BJ)": 11.52, "r²SCAN-D4": 11.53, "B2GP-PLYP-D3(BJ)": 11.54}, {"member": "e⁻ + Si(OH)(OtBu)3 → Si(OtBu)3⁺ + OH + 2 e⁻ (X = OtBu, tert-butoxo)", "ωB97M-V": 11.22, "PBE0-D3(BJ)": 11.07, "r²SCAN-D4": 11.08, "B2GP-PLYP-D3(BJ)": 11.1}], "agreement": {"margin": 0.05, "all methods": {"on_each_member's_sign": {"agree": 8, "disagree": 0}, "on_each_pair's_order": {"agree": 27, "disagree": 1}}, "PBE0-D3(BJ) against ωB97M-V": {"on_each_member's_sign": {"agree": 8, "disagree": 0}, "on_each_pair's_order": {"agree": 27, "disagree": 0, "too_close_to_tell": 1}, "mean_difference": -0.085, "mean_absolute_difference_as_percent_of_the_mean_size": 0.7, "mean_absolute_difference_in_changes_between_members_as_percent_of_their_mean_size": 3.5}, "r²SCAN-D4 against ωB97M-V": {"on_each_member's_sign": {"agree": 8, "disagree": 0}, "on_each_pair's_order": {"agree": 27, "disagree": 1}, "mean_difference": -0.0563, "mean_absolute_difference_as_percent_of_the_mean_size": 0.6, "mean_absolute_difference_in_changes_between_members_as_percent_of_their_mean_size": 4.7}, "B2GP-PLYP-D3(BJ) against ωB97M-V": {"on_each_member's_sign": {"agree": 8, "disagree": 0}, "on_each_pair's_order": {"agree": 28, "disagree": 0}, "mean_difference": -0.045, "mean_absolute_difference_as_percent_of_the_mean_size": 0.4, "mean_absolute_difference_in_changes_between_members_as_percent_of_their_mean_size": 3.8}, "CCSD(T) against ωB97M-V": {"on_each_member's_sign": {"agree": 5, "disagree": 0}, "on_each_pair's_order": {"agree": 10, "disagree": 0}, "mean_difference": 0.116, "mean_absolute_difference_as_percent_of_the_mean_size": 0.9, "mean_absolute_difference_in_changes_between_members_as_percent_of_their_mean_size": 2.6}}}, {"quantity": "the threshold at 0 K of dissociative attachment, with the electron on what remains, in eV", "methods_and_checks": ["A threshold is the least energy that an electron has to bring for the parts at rest, with no barrier or resonance calculated, and a negative one means that the step gives out energy. Single points in PySCF, in a triple-zeta basis with diffuse functions (quadruple zeta for CCSD(T)), on ωB97X-D3(BJ) structures, with a shared spin–orbit shift and, unless the value is vertical, zero-point energy. A member may never have been made. Each ion has the lowest form that any start reached. Other isomers weren't searched for, and may lie lower. Thresholds of attachment aren't checked against measurements."], "members": [{"member": "e⁻ + SiH3(OH) → SiH3⁻ + OH (X = H)", "ωB97M-V": 3.81, "PBE0-D3(BJ)": 3.69, "r²SCAN-D4": 3.71, "B2GP-PLYP-D3(BJ)": 3.96, "CCSD(T)": 3.87}, {"member": "e⁻ + SiMe3(OH) → SiMe3⁻ + OH (X = Me)", "ωB97M-V": 4.73, "PBE0-D3(BJ)": 4.63, "r²SCAN-D4": 4.67, "B2GP-PLYP-D3(BJ)": 4.77, "CCSD(T)": 4.71}, {"member": "e⁻ + SiF3(OH) → SiF3⁻ + OH (X = F)", "ωB97M-V": 3.42, "PBE0-D3(BJ)": 3.41, "r²SCAN-D4": 3.54, "B2GP-PLYP-D3(BJ)": 3.58, "CCSD(T)": 3.62}, {"member": "e⁻ + SiCl3(OH) → SiCl3⁻ + OH (X = Cl)", "ωB97M-V": 2.53, "PBE0-D3(BJ)": 2.48, "r²SCAN-D4": 2.58, "B2GP-PLYP-D3(BJ)": 2.62, "CCSD(T)": 2.67}, {"member": "e⁻ + Si(NMe2)3(OH) → Si(NMe2)3⁻ + OH (X = NMe2, dimethylamido)", "ωB97M-V": 4.66, "PBE0-D3(BJ)": 4.58, "r²SCAN-D4": 4.57, "B2GP-PLYP-D3(BJ)": 4.75}, {"member": "e⁻ + Si(OH)(OMe)3 → Si(OMe)3⁻ + OH (X = OMe, methoxo)", "ωB97M-V": 4.41, "PBE0-D3(BJ)": 4.34, "r²SCAN-D4": 4.4, "B2GP-PLYP-D3(BJ)": 4.54, "CCSD(T)": 4.51}, {"member": "e⁻ + Si(OH)(OEt)3 → Si(OEt)3⁻ + OH (X = OEt, ethoxo)", "ωB97M-V": 4.35, "PBE0-D3(BJ)": 4.3, "r²SCAN-D4": 4.35, "B2GP-PLYP-D3(BJ)": 4.48}, {"member": "e⁻ + Si(OH)(OtBu)3 → Si(OtBu)3⁻ + OH (X = OtBu, tert-butoxo)", "ωB97M-V": 4.57, "PBE0-D3(BJ)": 4.5, "r²SCAN-D4": 4.56, "B2GP-PLYP-D3(BJ)": 4.68}], "agreement": {"margin": 0.05, "all methods": {"on_each_member's_sign": {"agree": 8, "disagree": 0}, "on_each_pair's_order": {"agree": 25, "disagree": 0, "too_close_to_tell": 3}}, "PBE0-D3(BJ) against ωB97M-V": {"on_each_member's_sign": {"agree": 8, "disagree": 0}, "on_each_pair's_order": {"agree": 26, "disagree": 0, "too_close_to_tell": 2}, "mean_difference": -0.0688, "mean_absolute_difference_as_percent_of_the_mean_size": 1.7, "mean_absolute_difference_in_changes_between_members_as_percent_of_their_mean_size": 4.6}, "r²SCAN-D4 against ωB97M-V": {"on_each_member's_sign": {"agree": 8, "disagree": 0}, "on_each_pair's_order": {"agree": 26, "disagree": 0, "too_close_to_tell": 2}, "mean_difference": -0.0125, "mean_absolute_difference_as_percent_of_the_mean_size": 1.4, "mean_absolute_difference_in_changes_between_members_as_percent_of_their_mean_size": 10.1}, "B2GP-PLYP-D3(BJ) against ωB97M-V": {"on_each_member's_sign": {"agree": 8, "disagree": 0}, "on_each_pair's_order": {"agree": 27, "disagree": 0, "too_close_to_tell": 1}, "mean_difference": 0.112, "mean_absolute_difference_as_percent_of_the_mean_size": 2.8, "mean_absolute_difference_in_changes_between_members_as_percent_of_their_mean_size": 5.3}, "CCSD(T) against ωB97M-V": {"on_each_member's_sign": {"agree": 5, "disagree": 0}, "on_each_pair's_order": {"agree": 10, "disagree": 0}, "mean_difference": 0.096, "mean_absolute_difference_as_percent_of_the_mean_size": 2.8, "mean_absolute_difference_in_changes_between_members_as_percent_of_their_mean_size": 9.6}}}]}